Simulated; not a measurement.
{"material": "amorphous P₂Zr₂O₉ on Si", "family": "amorphous insulators on silicon, germanium and other cubic channels", "design": {"channel": "Si", "host": "P", "guest": "Zr", "share": 0.5, "nitrogen": 0}, "what": "one periodic stack of amorphous P₂Zr₂O₉ and Si(001), with two interfaces", "formula": "Zr18O97P18Si88", "method": "A stack is periodic, with two abrupt interfaces on Si(001), and has no native oxide, interlayer, hydrogen or fixed charge. The insulator has just enough extra anions to take the electrons of the faces' cut bonds. The insulator was melted and quenched between the faces by the learned potential PET-MAD, with every mass set to 25 u, under restraints that keep the channel whole, its back bonds free of anions, the anions apart and the film unpolarised. Then r²SCAN relaxed it for up to about eight steps at one k-point, with the channel's inner planes held, and lined up the two sides by the potentials at their atoms. The insulator's edges are medians over 6 cells of the glass alone, which PET-MAD quenched and r²SCAN relaxed. They are from PBE0 with 1/ε∞ of exact exchange, in one snapshot of PET-MAD's zero-point and 300 K vibrations. The channel's edges are HSE06's at r²SCAN's lattice, with the valence edge raised as spin–orbit coupling raises r²SCAN's. The code is our DFT code, but for the channel's lattice and spin–orbit shift and the glass's ε∞, which are VASP's.", "check_against_measurements": {"summary": "This method failed its check, against internal photoemission from one group on 12 channels and photoemission from seven groups on silicon. Between channels, a change in the insulator's conduction edge over the channel's valence edge was 0.68 eV off (root mean square), where 0.5 was allowed and predicting no change gives 0.70. A change of insulator was 0.69 eV off for electrons, against 0.64, and 0.87 for holes, against 0.92. Without silica, both were about twice as far off as predicting no change. Against internal photoemission, the conduction edges of insulators other than silica lay 0.5 eV too low on silicon, on average, and 0.5 eV too high on germanium. Barriers for holes were 0.7 eV too high on average, and Al₂O₃'s and HfO₂'s on silicon 0.9 to 2.3 eV too high. Nine of the alloy channels weren't compared, SiGe among them. The channel's gap, which the barrier for electrons subtracts, is unchecked, as are the density, the permittivity and the bonds.", "properties": {}}, "caveats": ["The potential feels no long-range field, and it sets where the ions near the interface end up, and so the interface's dipole. Melting eight pairs again in r²SCAN moved their mean barriers by up to 0.7 eV, and the standard errors leave that out.", "A stack has a gap if r²SCAN gives it over 0.3 eV at its one k-point. The others are averaged in, and the mean is unsound if they are the majority.", "By our own rule, a cell is partly crystallised if its cations' strongest Bragg peak is over half a perfect crystal's. Glassy ones have 0.15 to 0.4 of it, and some lie between.", "The hybrid's gaps of these glasses can miss those of real films by about 2 eV either way. Silica's is 9.9 eV against a measured 8.9 (Afanas'ev and Stesmans, 2000)."], "against_photoemission": "This very pair wasn't compared. In the check's ZrO₂ on Si, the insulator's conduction edge over the channel's valence edge is 0.57 eV below the median of 3 series of measurements (whose values span 1.0 eV), and the barrier for holes is 0.30 eV above the median of 3 series of measurements (whose values span 0.6 eV). This design may miss by another amount.", "this_stack": {"electron_barrier_ev": 1.964, "hole_barrier_ev": 4.534, "r2scan_gap_at_one_k_point_ev": 1.227}, "mean_of_all_stacks": {"electron_barrier_ev": 2.319, "hole_barrier_ev": 4.177, "percent_with_a_gap": 80.0}, "partly_crystallised": false, "strongest_bragg_peak_of_the_cations": 0.202, "mean_atom_of_the_channel_faces": {"bonds_to_insulator_anions": 2.062, "bonds_to_insulator_cations": 0.0, "bonds_along_the_face": 0.0, "share_with_under_four_bonds": 0.0}, "largest_force_left_ev_angstrom": 0.294, "quench_ps": 13.8, "structure_from_learned_potential": {"lattice_angstrom": [[10.88, 0.0, 0.0], [0.0, 10.88, 0.0], [0.0, 0.0, 32.96]], "sites_fractional": [["Si", 0.0255, 0.0176, 0.4145], ["Si", 0.242, 0.2156, 0.416], ["Si", 0.007, 0.4988, 0.4063], ["Si", 0.2218, 0.6983, 0.4164], ["Si", 0.4998, 0.0053, 0.4046], ["Si", 0.7997, 0.2924, 0.4147], ["Si", 0.5163, 0.5088, 0.4129], ["Si", 0.7249, 0.7194, 0.4185], ["Si", 0.1364, 0.3643, 0.3724], ["Si", 0.3686, 0.1223, 0.3666], ["Si", 0.1267, 0.8632, 0.3763], ["Si", 0.3726, 0.615, 0.372], ["Si", 0.6345, 0.3732, 0.3733], ["Si", 0.883, 0.1288, 0.3743], ["Si", 0.6321, 0.8676, 0.3729], ["Si", 0.8716, 0.6282, 0.3722], ["Si", 0.0031, 0.2494, 0.3304], ["Si", 0.2435, 0.9906, 0.3301], ["Si", 0.9985, 0.7515, 0.3314], ["Si", 0.2504, 0.4951, 0.3298], ["Si", 0.5032, 0.2516, 0.3307], ["Si", 0.7531, 0.0015, 0.3324], ["Si", 0.4977, 0.7492, 0.3314], ["Si", 0.7503, 0.501, 0.3301], ["Si", 0.125, 0.125, 0.2888], ["Si", 0.375, 0.375, 0.2888], ["Si", 0.125, 0.625, 0.2888], ["Si", 0.375, 0.875, 0.2888], ["Si", 0.625, 0.125, 0.2888], ["Si", 0.875, 0.375, 0.2888], ["Si", 0.625, 0.625, 0.2888], ["Si", 0.875, 0.875, 0.2888], ["Si", 0.0, 0.0, 0.2476], ["Si", 0.25, 0.25, 0.2476], ["Si", 0.0, 0.5, 0.2476], ["Si", 0.25, 0.75, 0.2476], ["Si", 0.5, 0.0, 0.2476], ["Si", 0.75, 0.25, 0.2476], ["Si", 0.5, 0.5, 0.2476], ["Si", 0.75, 0.75, 0.2476], ["Si", 0.125, 0.375, 0.2063], ["Si", 0.375, 0.125, 0.2063], ["Si", 0.125, 0.875, 0.2063], ["Si", 0.375, 0.625, 0.2063], ["Si", 0.625, 0.375, 0.2063], ["Si", 0.875, 0.125, 0.2063], ["Si", 0.625, 0.875, 0.2063], ["Si", 0.875, 0.625, 0.2063], ["Si", 0.0, 0.25, 0.165], ["Si", 0.25, 0.0, 0.165], ["Si", 0.0, 0.75, 0.165], ["Si", 0.25, 0.5, 0.165], ["Si", 0.5, 0.25, 0.165], ["Si", 0.75, 0.0, 0.165], ["Si", 0.5, 0.75, 0.165], ["Si", 0.75, 0.5, 0.165], ["Si", 0.125, 0.125, 0.1238], ["Si", 0.375, 0.375, 0.1238], ["Si", 0.125, 0.625, 0.1238], ["Si", 0.375, 0.875, 0.1238], ["Si", 0.625, 0.125, 0.1238], ["Si", 0.875, 0.375, 0.1238], ["Si", 0.625, 0.625, 0.1238], ["Si", 0.875, 0.875, 0.1238], ["Si", 0.996, 0.0038, 0.0818], ["Si", 0.2532, 0.2509, 0.0827], ["Si", 0.998, 0.5025, 0.0813], ["Si", 0.2454, 0.7544, 0.0818], ["Si", 0.4973, 0.9991, 0.0815], ["Si", 0.7528, 0.2492, 0.0819], ["Si", 0.502, 0.496, 0.0847], ["Si", 0.748, 0.7534, 0.08], ["Si", 0.1309, 0.3792, 0.0417], ["Si", 0.3846, 0.1348, 0.0405], ["Si", 0.1265, 0.8901, 0.0396], ["Si", 0.3679, 0.6124, 0.0462], ["Si", 0.6238, 0.3733, 0.0426], ["Si", 0.8676, 0.1201, 0.038], ["Si", 0.612, 0.8733, 0.037], ["Si", 0.8786, 0.6302, 0.0381], ["Si", 0.0186, 0.239, 0.0043], ["Si", 0.2327, 0.0454, 0.0003], ["Si", 0.0234, 0.7493, 0.9976], ["Si", 0.2927, 0.4617, 0.0003], ["Si", 0.5173, 0.2484, 0.9951], ["Si", 0.7197, 0.0131, 0.9946], ["Si", 0.4876, 0.7201, 0.0015], ["Si", 0.7089, 0.5327, 0.0044], ["Zr", 0.1496, 0.8583, 0.8618], ["O", 0.1058, 0.8522, 0.5049], ["O", 0.6202, 0.1226, 0.9909], ["O", 0.3833, 0.7367, 0.9613], ["Zr", 0.6982, 0.8389, 0.5167], ["P", 0.379, 0.3795, 0.8284], ["P", 0.8413, 0.6526, 0.82], ["O", 0.5976, 0.4939, 0.5941], ["O", 0.9795, 0.5846, 0.7023], ["Zr", 0.4245, 0.3339, 0.4989], ["O", 0.6344, 0.9787, 0.5507], ["O", 0.8212, 0.2523, 0.6785], ["O", 0.3065, 0.7393, 0.4576], ["O", 0.8279, 0.0209, 0.6848], ["O", 0.9627, 0.9643, 0.4564], ["O", 0.1115, 0.5973, 0.4282], ["O", 0.7015, 0.0091, 0.4754], ["P", 0.2088, 0.828, 0.7779], ["Zr", 0.2383, 0.1252, 0.7845], ["Zr", 0.8646, 0.44, 0.6915], ["O", 0.9289, 0.628, 0.7831], ["O", 0.5542, 0.9672, 0.7309], ["O", 0.8111, 0.5203, 0.8327], ["O", 0.7446, 0.2341, 0.4582], ["O", 0.5621, 0.699, 0.6599], ["O", 0.2978, 0.935, 0.8867], ["O", 0.2101, 0.7138, 0.9083], ["O", 0.1633, 0.6934, 0.9836], ["O", 0.7998, 0.527, 0.6453], ["P", 0.2928, 0.0568, 0.911], ["O", 0.7555, 0.6416, 0.9126], ["O", 0.9036, 0.7276, 0.8528], ["O", 0.3885, 0.841, 0.6747], ["O", 0.3908, 0.3846, 0.8744], ["O", 0.8912, 0.4544, 0.9077], ["O", 0.9907, 0.3743, 0.7449], ["O", 0.5103, 0.3356, 0.8154], ["O", 0.5573, 0.1817, 0.4995], ["O", 0.4013, 0.1351, 0.899], ["O", 0.4145, 0.929, 0.438], ["P", 0.4865, 0.0911, 0.7277], ["O", 0.3015, 0.0123, 0.9565], ["O", 0.4878, 0.4484, 0.7397], ["O", 0.0385, 0.0532, 0.5237], ["O", 0.7468, 0.2728, 0.7987], ["Zr", 0.212, 0.9827, 0.5396], ["O", 0.7733, 0.9415, 0.9553], ["O", 0.1686, 0.1156, 0.905], ["O", 0.5723, 0.1237, 0.4265], ["O", 0.3448, 0.5013, 0.8079], ["Zr", 0.6139, 0.33, 0.7611], ["O", 0.6018, 0.6294, 0.9883], ["O", 0.1197, 0.1387, 0.9881], ["O", 0.5812, 0.4378, 0.52], ["P", 0.7221, 0.0262, 0.8462], ["O", 0.5875, 0.1899, 0.7227], ["O", 0.3973, 0.0933, 0.6932], ["O", 0.6978, 0.1137, 0.6312], ["O", 0.7033, 0.2966, 0.5706], ["Zr", 0.0973, 0.2271, 0.6297], ["O", 0.1565, 0.2162, 0.7373], ["O", 0.0734, 0.8298, 0.793], ["O", 0.0854, 0.2689, 0.567], ["O", 0.2791, 0.531, 0.9533], ["Zr", 0.0161, 0.1419, 0.8649], ["P", 0.2583, 0.6722, 0.949], ["P", 0.4034, 0.8344, 0.4736], ["P", 0.8458, 0.8763, 0.6842], ["O", 0.0019, 0.9243, 0.8881], ["O", 0.2854, 0.2798, 0.8151], ["O", 0.72, 0.9153, 0.8748], ["P", 0.2258, 0.2825, 0.5612], ["O", 0.2437, 0.9476, 0.7568], ["O", 0.0732, 0.3247, 0.8957], ["Zr", 0.5406, 0.2704, 0.8898], ["O", 0.3516, 0.9058, 0.5091], ["O", 0.3619, 0.6161, 0.6871], ["O", 0.4962, 0.7259, 0.7342], ["O", 0.2711, 0.3856, 0.5331], ["O", 0.2646, 0.2923, 0.6063], ["O", 0.7045, 0.7222, 0.5644], ["O", 0.3879, 0.3528, 0.9938], ["O", 0.7903, 0.8127, 0.6487], ["Zr", 0.5928, 0.1275, 0.5786], ["P", 0.7543, 0.5033, 0.9165], ["O", 0.8801, 0.2167, 0.9068], ["O", 0.9704, 0.3301, 0.9663], ["Zr", 0.6425, 0.8417, 0.7641], ["P", 0.5982, 0.3879, 0.5632], ["Zr", 0.884, 0.3779, 0.7979], ["O", 0.7902, 0.8289, 0.7263], ["O", 0.2089, 0.441, 0.7323], ["P", 0.9926, 0.9361, 0.5024], ["O", 0.2859, 0.7969, 0.8149], ["O", 0.7441, 0.4633, 0.9616], ["P", 0.6464, 0.1316, 0.4675], ["O", 0.315, 0.2491, 0.4564], ["O", 0.8545, 0.0673, 0.8394], ["O", 0.421, 0.1199, 0.7685], ["O", 0.278, 0.1624, 0.5413], ["O", 0.8799, 0.8842, 0.5226], ["O", 0.4843, 0.2974, 0.566], ["O", 0.9829, 0.8528, 0.6923], ["Zr", 0.6883, 0.6457, 0.6171], ["O", 0.0073, 0.264, 0.82], ["O", 0.6641, 0.4285, 0.8919], ["O", 0.7259, 0.717, 0.8022], ["Zr", 0.3532, 0.5538, 0.7465], ["Zr", 0.8461, 0.827, 0.9109], ["O", 0.6201, 0.6126, 0.4222], ["O", 0.9048, 0.3969, 0.4276], ["P", 0.817, 0.1353, 0.653], ["Zr", 0.327, 0.9926, 0.6423], ["O", 0.5439, 0.2808, 0.9468], ["Zr", 0.0087, 0.7195, 0.7361], ["O", 0.6408, 0.1301, 0.8626], ["O", 0.2295, 0.9271, 0.5939], ["O", 0.0708, 0.346, 0.6787], ["O", 0.1331, 0.1158, 0.4272], ["O", 0.4495, 0.0631, 0.6078], ["O", 0.455, 0.4492, 0.4524], ["O", 0.9585, 0.7701, 0.9548], ["P", 0.9564, 0.3283, 0.9193], ["O", 0.9291, 0.1331, 0.6256], ["O", 0.2046, 0.7192, 0.7461], ["O", 0.1475, 0.0375, 0.829], ["O", 0.6688, 0.9758, 0.8047], ["P", 0.113, 0.3432, 0.7241], ["O", 0.5252, 0.7812, 0.4853], ["O", 0.7572, 0.4382, 0.7407], ["P", 0.4524, 0.7234, 0.6875], ["O", 0.1763, 0.0933, 0.6537], ["O", 0.7659, 0.7628, 0.4621]]}, "structure_after_r2scan": {"lattice_angstrom": [[10.88, 0.0, 0.0], [0.0, 10.88, 0.0], [0.0, 0.0, 32.96]], "sites_fractional": [["Si", 0.0258, 0.0219, 0.4133], ["Si", 0.2422, 0.2158, 0.4141], ["Si", 0.0065, 0.4991, 0.4062], ["Si", 0.2189, 0.6989, 0.4156], ["Si", 0.4986, 0.0055, 0.4025], ["Si", 0.7999, 0.295, 0.4137], ["Si", 0.5165, 0.5135, 0.4109], ["Si", 0.7248, 0.7211, 0.4164], ["Si", 0.1366, 0.3658, 0.3725], ["Si", 0.3681, 0.1233, 0.3652], ["Si", 0.1247, 0.8641, 0.3766], ["Si", 0.3711, 0.6182, 0.3714], ["Si", 0.6343, 0.3748, 0.3731], ["Si", 0.8834, 0.1318, 0.3736], ["Si", 0.6332, 0.8698, 0.3723], ["Si", 0.8718, 0.628, 0.3718], ["Si", 0.0045, 0.2513, 0.3299], ["Si", 0.2426, 0.9899, 0.3297], ["Si", 0.9985, 0.7513, 0.3311], ["Si", 0.2504, 0.4957, 0.3295], ["Si", 0.5043, 0.2528, 0.3302], ["Si", 0.7539, 0.003, 0.3317], ["Si", 0.4979, 0.7508, 0.331], ["Si", 0.7506, 0.501, 0.3297], ["Si", 0.125, 0.125, 0.2888], ["Si", 0.375, 0.375, 0.2888], ["Si", 0.125, 0.625, 0.2888], ["Si", 0.375, 0.875, 0.2888], ["Si", 0.625, 0.125, 0.2888], ["Si", 0.875, 0.375, 0.2888], ["Si", 0.625, 0.625, 0.2888], ["Si", 0.875, 0.875, 0.2888], ["Si", 0.0, 0.0, 0.2476], ["Si", 0.25, 0.25, 0.2476], ["Si", 0.0, 0.5, 0.2476], ["Si", 0.25, 0.75, 0.2476], ["Si", 0.5, 0.0, 0.2476], ["Si", 0.75, 0.25, 0.2476], ["Si", 0.5, 0.5, 0.2476], ["Si", 0.75, 0.75, 0.2476], ["Si", 0.125, 0.375, 0.2063], ["Si", 0.375, 0.125, 0.2063], ["Si", 0.125, 0.875, 0.2063], ["Si", 0.375, 0.625, 0.2063], ["Si", 0.625, 0.375, 0.2063], ["Si", 0.875, 0.125, 0.2063], ["Si", 0.625, 0.875, 0.2063], ["Si", 0.875, 0.625, 0.2063], ["Si", 0.0, 0.25, 0.165], ["Si", 0.25, 0.0, 0.165], ["Si", 0.0, 0.75, 0.165], ["Si", 0.25, 0.5, 0.165], ["Si", 0.5, 0.25, 0.165], ["Si", 0.75, 0.0, 0.165], ["Si", 0.5, 0.75, 0.165], ["Si", 0.75, 0.5, 0.165], ["Si", 0.125, 0.125, 0.1238], ["Si", 0.375, 0.375, 0.1238], ["Si", 0.125, 0.625, 0.1238], ["Si", 0.375, 0.875, 0.1238], ["Si", 0.625, 0.125, 0.1238], ["Si", 0.875, 0.375, 0.1238], ["Si", 0.625, 0.625, 0.1238], ["Si", 0.875, 0.875, 0.1238], ["Si", 0.996, 0.0039, 0.0819], ["Si", 0.2514, 0.2525, 0.0831], ["Si", 0.9969, 0.5041, 0.081], ["Si", 0.2443, 0.7543, 0.082], ["Si", 0.4973, 0.999, 0.0824], ["Si", 0.7534, 0.2486, 0.0818], ["Si", 0.5036, 0.4939, 0.0854], ["Si", 0.7477, 0.7531, 0.0802], ["Si", 0.1278, 0.3796, 0.0414], ["Si", 0.385, 0.1359, 0.0422], ["Si", 0.1248, 0.8894, 0.0391], ["Si", 0.3676, 0.61, 0.048], ["Si", 0.6242, 0.3726, 0.0424], ["Si", 0.8663, 0.1175, 0.0378], ["Si", 0.6111, 0.8726, 0.0384], ["Si", 0.8758, 0.6311, 0.0369], ["Si", 0.0192, 0.2338, 0.0052], ["Si", 0.2351, 0.0454, 0.0026], ["Si", 0.0165, 0.7528, 0.9968], ["Si", 0.293, 0.4607, 0.0021], ["Si", 0.5149, 0.2478, 0.9964], ["Si", 0.7145, 0.0118, 0.9956], ["Si", 0.4898, 0.7177, 0.0049], ["Si", 0.708, 0.5309, 0.0039], ["Zr", 0.1527, 0.8758, 0.8769], ["O", 0.1031, 0.8626, 0.502], ["O", 0.6154, 0.1217, 0.9902], ["O", 0.3803, 0.7417, 0.9664], ["Zr", 0.6968, 0.8405, 0.5131], ["P", 0.3603, 0.3843, 0.8256], ["P", 0.8188, 0.668, 0.8137], ["O", 0.5966, 0.497, 0.5911], ["O", 0.9851, 0.5819, 0.7012], ["Zr", 0.4217, 0.3408, 0.4954], ["O", 0.631, 0.9775, 0.5488], ["O", 0.8039, 0.263, 0.6749], ["O", 0.3016, 0.7405, 0.4576], ["O", 0.8202, 0.0327, 0.679], ["O", 0.9562, 0.9754, 0.4555], ["O", 0.1098, 0.5979, 0.4285], ["O", 0.7, 0.0109, 0.4739], ["P", 0.1762, 0.8356, 0.7789], ["Zr", 0.2303, 0.1198, 0.7847], ["Zr", 0.861, 0.4482, 0.689], ["O", 0.9135, 0.6629, 0.7782], ["O", 0.5643, 0.0041, 0.7257], ["O", 0.7998, 0.5314, 0.8247], ["O", 0.7414, 0.2361, 0.4572], ["O", 0.5391, 0.6847, 0.6548], ["O", 0.3295, 0.9364, 0.8879], ["O", 0.2106, 0.726, 0.9144], ["O", 0.1557, 0.6856, 0.9867], ["O", 0.7944, 0.5445, 0.6453], ["P", 0.2971, 0.051, 0.9134], ["O", 0.7615, 0.6329, 0.9116], ["O", 0.8667, 0.7422, 0.8486], ["O", 0.3882, 0.8535, 0.6662], ["O", 0.3793, 0.3938, 0.8713], ["O", 0.8887, 0.4369, 0.9056], ["O", 0.9816, 0.3695, 0.7446], ["O", 0.49, 0.35, 0.8098], ["O", 0.5578, 0.1822, 0.4995], ["O", 0.3707, 0.1604, 0.9008], ["O", 0.4097, 0.9263, 0.4343], ["P", 0.4753, 0.1137, 0.7224], ["O", 0.313, 0.0166, 0.9592], ["O", 0.475, 0.4923, 0.7416], ["O", 0.0331, 0.0604, 0.5232], ["O", 0.7189, 0.2816, 0.7938], ["Zr", 0.2099, 0.9929, 0.5356], ["O", 0.7644, 0.9373, 0.9558], ["O", 0.1556, 0.0562, 0.9068], ["O", 0.5655, 0.1246, 0.4266], ["O", 0.3099, 0.5016, 0.8056], ["Zr", 0.5947, 0.3594, 0.7564], ["O", 0.6, 0.6271, 0.9876], ["O", 0.1248, 0.1393, 0.9878], ["O", 0.5823, 0.4452, 0.5163], ["P", 0.6921, 0.0256, 0.8468], ["O", 0.5554, 0.2298, 0.7157], ["O", 0.3842, 0.0994, 0.6886], ["O", 0.6831, 0.1238, 0.627], ["O", 0.6998, 0.3013, 0.5665], ["Zr", 0.0848, 0.2378, 0.6229], ["O", 0.1326, 0.1961, 0.7369], ["O", 0.0485, 0.8827, 0.7671], ["O", 0.0753, 0.2879, 0.5605], ["O", 0.2818, 0.5337, 0.955], ["Zr", 0.9889, 0.1261, 0.8625], ["P", 0.258, 0.6743, 0.9542], ["P", 0.3994, 0.8374, 0.4712], ["P", 0.8285, 0.8879, 0.6767], ["O", 0.9764, 0.9281, 0.8853], ["O", 0.2715, 0.2772, 0.8145], ["O", 0.696, 0.9193, 0.8769], ["P", 0.2163, 0.2991, 0.5561], ["O", 0.2725, 0.9326, 0.7684], ["O", 0.062, 0.2859, 0.8966], ["Zr", 0.5263, 0.2795, 0.8906], ["O", 0.3498, 0.916, 0.5056], ["O", 0.3401, 0.6435, 0.6907], ["O", 0.503, 0.7604, 0.7265], ["O", 0.2663, 0.3992, 0.5281], ["O", 0.251, 0.3116, 0.6017], ["O", 0.7014, 0.7238, 0.5613], ["O", 0.3852, 0.3507, 0.9935], ["O", 0.7519, 0.83, 0.6446], ["Zr", 0.5881, 0.1333, 0.5713], ["P", 0.7551, 0.4955, 0.9158], ["O", 0.8591, 0.2024, 0.908], ["O", 0.9637, 0.3175, 0.9659], ["Zr", 0.6323, 0.8612, 0.7582], ["P", 0.5961, 0.3941, 0.5591], ["Zr", 0.8638, 0.3756, 0.7955], ["O", 0.7888, 0.8437, 0.7214], ["O", 0.2047, 0.4116, 0.7278], ["P", 0.9879, 0.9443, 0.5008], ["O", 0.1904, 0.7925, 0.8229], ["O", 0.7433, 0.4582, 0.9609], ["P", 0.6446, 0.1333, 0.466], ["O", 0.3175, 0.2489, 0.4547], ["O", 0.823, 0.0687, 0.8375], ["O", 0.4082, 0.1335, 0.7632], ["O", 0.2683, 0.1757, 0.5389], ["O", 0.8781, 0.8894, 0.5217], ["O", 0.4792, 0.3084, 0.5622], ["O", 0.9635, 0.8494, 0.6774], ["Zr", 0.6773, 0.6517, 0.6139], ["O", 0.975, 0.2588, 0.8209], ["O", 0.6611, 0.4266, 0.8906], ["O", 0.7004, 0.7234, 0.7945], ["Zr", 0.3125, 0.5524, 0.7441], ["Zr", 0.8316, 0.8276, 0.9105], ["O", 0.6186, 0.6167, 0.4226], ["O", 0.904, 0.3988, 0.4278], ["P", 0.8025, 0.1491, 0.648], ["Zr", 0.3218, 0.0043, 0.6353], ["O", 0.5397, 0.2809, 0.947], ["Zr", 0.9877, 0.737, 0.7283], ["O", 0.6122, 0.1321, 0.8628], ["O", 0.2255, 0.9297, 0.5891], ["O", 0.053, 0.333, 0.6775], ["O", 0.1347, 0.1164, 0.4278], ["O", 0.4398, 0.0771, 0.6002], ["O", 0.4503, 0.4563, 0.4505], ["O", 0.96, 0.7754, 0.9522], ["P", 0.9446, 0.3071, 0.9197], ["O", 0.9137, 0.1503, 0.6202], ["O", 0.1858, 0.7156, 0.7519], ["O", 0.1356, 0.0428, 0.8294], ["O", 0.6353, 0.9759, 0.8063], ["P", 0.0965, 0.3242, 0.7225], ["O", 0.5208, 0.785, 0.4839], ["O", 0.7513, 0.4504, 0.7375], ["P", 0.4433, 0.737, 0.6837], ["O", 0.1672, 0.1043, 0.6451], ["O", 0.767, 0.7655, 0.4603]]}, "definitions": "The barrier for holes is the channel's valence edge less the insulator's, and that for electrons is the insulator's conduction edge less the channel's. By our own rule, the glass's valence edge passes over one filled level for every 20 anions, which in oxides usually puts it 0.2 to 0.7 eV under the highest, and with nitrogen can put it further. Its conduction edge passes over up to as many empty levels that are spread over fewer than ten atoms.", "run_times": ["r²SCAN and HSE06 on the channel's crystal in our DFT code (8 atoms): 26 s on 16 vCPUs (Intel Xeon).", "melt, quench and vibrations of the glass with PET-MAD, 6 runs (104 atoms): 822 to 900 s each on 4 vCPUs (Intel Xeon).", "r²SCAN relaxation of the glass in our DFT code, 6 runs (104 atoms): 122 to 902 s each on 16 vCPUs (AMD EPYC, Intel Xeon).", "levels of the glass in our DFT code, once with HSE06 and twice with dielectric-dependent PBE0, 6 runs (104 atoms): 188 to 591 s each on 16 vCPUs (AMD EPYC, Intel Xeon).", "melt and quench of the insulator on the channel with PET-MAD, 10 runs (221 atoms): 608 to 1,240 s each on 16 vCPUs (AMD EPYC, Intel Xeon).", "r²SCAN relaxation of the stack in our DFT code, 10 runs (221 atoms): 130 to 341 s each on 16 vCPUs (AMD EPYC, Intel Xeon)."]}